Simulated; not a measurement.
{"formula": "HfTiIn2", "space_group": "P4/mmm", "property": "electric field gradients and quadrupole couplings", "method": {"name": "r²SCAN", "program": "dft", "known_error": "In our tests on 74 crystals, none a known magnet or with a U, 83 quadrupole couplings lay typically 10% from the measured ones, but small ones can be far off, and in four salts with nearly degenerate d orbitals Fe's Mössbauer splittings were mostly 1.6 to 3 times too large."}, "notes": ["The gradients are for atoms at rest. Vzz is the tensor's principal value of largest size. A coupling is the size of eQVzz/h, for the isotope's tabulated quadrupole moment Q (Stone, IAEA, INDC(NDS)-0833, 2021).", "Spin–orbit coupling is left out, which can move the gradients at and beside Hf and In. In our tests it moved some heavy elements' by next to nothing, and Bi's in Bi₂Se₃ by over half.", "The gradients are those of the magnetic state, whose order, uneven filling of the orbitals or slight distortion can give a site a gradient or an asymmetry that the structure's symmetry forbids. Where it makes a site's atoms differ, the largest is given. An NQR line leaves out the hyperfine field of that order, which would split it."], "caution": "Some of these results are doubtful; see the notes after them.", "structure": {"cell": {"a": 4.306, "c": 4.377}, "sites": [["Hf", "1a", 0, 0, 0], ["Ti", "1c", 0.5, 0.5, 0], ["In", "2e", 0, 0.5, 0.5]], "relaxed_in": "r²SCAN", "starting_structure": "a calculated one from the Alexandria database"}, "values": {"sites": {"Hf": {"Vzz_1e21_V_per_m2": 10.5, "asymmetry": 0.0, "isotope": "177Hf", "quadrupole_coupling_size_MHz": 855, "highest_NQR_line_MHz": 183}, "Ti": {"Vzz_1e21_V_per_m2": 2.88, "asymmetry": 0.13, "isotope": "49Ti", "quadrupole_coupling_size_MHz": 17.2, "highest_NQR_line_MHz": 3.68}, "In": {"Vzz_1e21_V_per_m2": -13.5, "asymmetry": 0.33, "Vzz_axis": "along c", "isotope": "115In", "quadrupole_coupling_size_MHz": 251, "highest_NQR_line_MHz": 41.5}}}, "ground_state": {"method": "r²SCAN", "program": "dft", "energy_above_hull_meV_per_atom": 0, "magnetic_order": "antiferromagnetic"}, "notes_on_the_results": {"notes": ["By Löwdin's projections, In's p orbital along the axis of Vzz holds 0.99 electrons, and the two across it 0.74 each on average. These counts move charge from anions to cations, so they compare only between sites with like neighbours, and to about 0.03 electron. In our tests such counts followed large changes of a gradient, but not always those of about 10%.", "At Hf and Ti, a coarser mesh of k-points may change the gradient by up to a quarter, or by 0.04 × 10²¹ V/m² where it is small.", "The remaining notes are on the crystal's structure and ground state.", "Only some starts reach its moments, and DFT often gives such a metal moments that the real one lacks, so this one's may not be real.", "In its magnetic order, a distortion strains the crystal by up to 0.2%, which is averaged out in the structure that is given."]}, "run_times": {"this_property": ["r²SCAN single point with electric field gradients, 2 runs (8 atoms, spin-polarised): 74 s (1,152 k-points) and 2.1 min (2,420 k-points) on 16 vCPUs (AMD EPYC).", "r²SCAN single point (8 atoms, 512 k-points, spin-polarised): 52 s on 16 vCPUs (AMD EPYC).", "Together these used 68 vCPU-minutes."]}}